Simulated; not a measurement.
{"formula": "BaCu3InS4", "space_group": "Ama2", "property": "second-order optical susceptibility", "method": {"name": "r²SCAN perturbation theory to third order, for the electrons at low frequency with the ions held", "program": "The DFT code, with our own scripts for the figures over directions", "known_error": "In our tests on CdTe, ZnGeP₂, GaAs and ZnO, whose gaps in r²SCAN are under 1.5 eV, the largest entries were 1.2, 1.2, 1.35 and 3.2 times those measured with infrared light (ZnO's by Zu et al., arXiv:2304.14532), and a smaller entry was far rougher."}, "notes": ["The response has local fields but no excitons, and keeps r²SCAN's own gap, which is about 1.2 eV on its k-mesh, though a mesh can miss the band edges.", "d is half of χ⁽²⁾, in Voigt's notation with x, y and z along a, b and c. Symmetry, and Kleinman's at low frequency, gives the entries that aren't listed, and all change sign in the inverted crystal.", "A powder's d is Kurtz and Perry's root mean square over orientations, which ignores phase matching. The largest d is a size, without its sign.", "Copper's filled 3d levels lie too high in r²SCAN, which often makes the gap far too narrow, so the electrons' response may be several times too large.", "The remaining notes are on the crystal's structure and ground state.", "r²SCAN puts Cu's and Ag's filled d levels too high, so such a compound's gap is typically 0.6 to 1.1 eV too narrow, and can close."], "values": {"powder_d_pm_per_V": 16.2, "largest_d_with_pump_and_harmonic_polarised_alike_pm_per_V": 23.2, "light_polarised_for_that_d": "at θ = 34° from z and φ = 0° from x", "d_pm_per_V": {"d33": -21.5, "d31": -14.0, "d32": -7.62}, "refractive_indices_for_light_polarised": {"along a": 2.689, "along b": 2.666, "along c": 2.666}, "miller_ratio_pm_per_V": 0.07}, "structure": {"cell": {"a": 10.557, "b": 10.763, "c": 6.684}, "sites": [["Ba", "4a", 0, 0, 0], ["Cu", "4b", 0.25, 0.1126, 0.2976], ["Cu", "8c", 0.1234, 0.2136, 0.5879], ["In", "4b", 0.25, 0.3653, 0.0888], ["S", "4b", 0.25, 0.0754, 0.7508], ["S", "4b", 0.25, 0.4056, 0.7296], ["S", "8c", 0.0738, 0.248, 0.2547]], "relaxed_in": "r²SCAN", "starting_structure": "a calculated one from the Open Quantum Materials Database"}, "ground_state": {"method": "r²SCAN", "program": "dft", "energy_above_hull_meV_per_atom": 12, "magnetic_order": "none"}, "notes_on_the_results": {"notes": ["Miller's ratio is the powder's d over the cube of the mean linear susceptibility. The run bounds its own numerical error at 0.05 pm/V in an entry of d."]}, "run_times": {"this_property": ["r²SCAN DFPT Raman tensors and χ⁽²⁾ with their ground state (18 atoms, 48 k-points, 320-point k-mesh for the density and further k-points of its own for the field's response): 10 min on 16 vCPUs (AMD EPYC)."]}}